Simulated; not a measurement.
{"formula": "Zr3CoAs2", "space_group": "Pnma", "property": "Bader charges", "method": {"name": "r²SCAN, with Bader's analysis of the density", "program": "our DFT code", "known_error": "In our tests on over 100 crystals, our DFT code's and VASP's mean charges of an element differed by 0.01 e in the median, and by about 0.3 e at most, in perchlorates, where our DFT code's match a calculation with all the electrons."}, "notes": ["Sites are numbered by element in the order of the structure's list, and are given only where an element's atoms differ by 0.05 e or more.", "A Bader charge is not an oxidation state: in a salt it's usually smaller, and in an alloy it also counts how the atoms share the space.", "Our own script averages the atoms' charges, and gives any maximum of the density on a bond between two like atoms of a non-metal or metalloid to those atoms.", "Electrons between the atoms, as in an electride, count as an atom's unless the density has a maximum there.", "The remaining notes are on the crystal's structure and ground state.", "r²SCAN puts the magnetic metals Cr, Fe and Co too low in energy beside many of their compounds, so one that has been made can seem unstable, most of all where that element is among its competing phases.", "r²SCAN can give a metal moments that are too large, or that the real one lacks, and can choose the wrong order."], "values": {"mean_charges_e": {"Zr": 1.34, "Co": -0.88, "As": -1.58}, "charges_of_unlike_sites_e": {"Zr1": 1.37, "Zr2": 1.3, "Zr3": 1.37, "As1": -1.67, "As2": -1.48}, "mean_basin_volumes_Å3": {"Zr": 15.8, "Co": 14.8, "As": 22.8}}, "structure": {"cell": {"a": 10.776, "b": 3.793, "c": 10.554}, "sites": [["Zr", "4c", 0.0506, 0.25, 0.1209], ["Zr", "4c", 0.2188, 0.25, 0.7923], ["Zr", "4c", 0.3808, 0.25, 0.0592], ["Co", "4c", 0.1289, 0.25, 0.3721], ["As", "4c", 0.3101, 0.25, 0.4984], ["As", "4c", 0.4818, 0.25, 0.8087]], "relaxed_in": "r²SCAN", "starting_structure": "a calculated one from the Alexandria database"}, "ground_state": {"method": "r²SCAN", "program": "our DFT code", "energy_above_hull_meV_per_atom": 38, "magnetic_order": "antiferromagnetic"}, "run_times": {"this_property": ["Our DFT code, r²SCAN single point with Bader charges (48 atoms, 120 k-points, spin-polarised): 7.3 min on 16 vCPUs (Intel Xeon)."]}}